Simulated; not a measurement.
{"capacitor": "A film of polar (Pca2₁) Hf₀.₅Zr₀.₅O₂ (001), 8 cation planes thick, at the polar bulk's lattice, between Si-ended CoSi₂(001) electrodes, with 1 O added for each outermost cation at the top face", "model": "It's a periodic stack at 0 K, which starts as one domain with abrupt, coherent interfaces, though the search may move their outermost anions. One slab of the electrode joins the film's top to the next image's bottom, which shorts the capacitor. The cell's area is 26.4 Å², each plane has 2 of the film's cations, and the electrodes are strained onto it. The alloy is one ordered arrangement, with the same composition in every layer, so its gap can differ from a random alloy's. Unless a change is named, the film starts stoichiometric, with each face ending in half of a plane of O, one for each outermost cation. Polarisation is counted from the cubic fluorite's, with every O kept between its two planes of cations.", "method": "Plane-wave PAW DFT in VASP 6.6.1 at 520 eV, with 6 irreducible k-points, Gaussian smearing of 0.15 eV and no spin. For each face the learned potential PET-MAD proposed structures, from a basin-hopping search of the registry and the outermost atoms' places, at one orientation of the electrode. Where it found several low ones, they were ranked by three DFT steps each, in a film of 6 cation planes whose middle was held as in the bulk. The whole stack's atoms and its third cell vector were then relaxed in r²SCAN+rVV10, with PET-MAD proposing the steps. Every other method is a single point on that structure. A barrier is the distance from the Fermi level to the film's band edge, extrapolated to its outermost cations along the straight line of the electrostatic potential at its middle's atoms, whose slope is the field. In a polar (001) fluorite that line is fitted with a tail from each face, which falls to 31% a plane, so its field is the one that the middle would have without the faces' distortions. r²SCAN+rVV10's edges are those of a crystal that repeats the film's middle, on a Γ-centred mesh and without spin–orbit coupling. Each other method's edges are those, moved by its difference from r²SCAN+rVV10 in the bulk. r²SCAN+rVV10, PBEsol, LDA and RPBE, whose gaps are too small, are each self-consistent in the whole stack, as is TASK, whose gap is wider. The values with HSE06's edges keep r²SCAN+rVV10's potential and Fermi level in the stack. The polarisation is the Berry phase of the crystal that repeats the middle, and the displacement field adds the electrons' response to the film's field, by PBEsol's optical permittivity. A layer's offset is null where it lacks a fifth or more of the bulk's anions. A contact is a pair within 1.2 times the sum of its covalent radii, and isn't a bond where anions lie between two metals.", "known_errors": "These ideal interfaces miss our marks against measured ones, which are rough, oxidised and full of defects. Our 52 barriers with HSE06's edges are a mean of 0.6 eV (28%) off, counting three that we couldn't calculate as wholly wrong, and their changes between electrodes 0.47 eV (94%), with 71% of signs right. In GaN the Fermi level always came out too near the valence band, by up to 1.2 eV. In our own tests, HSE06 in the whole stack differed from its edges alone by a mean of 0.15 eV, and by up to 0.7 (25%). An electrode twice as thick moved two stacks' barriers by up to 0.07 eV (3%), and Quantum ESPRESSO matched VASP's PBEsol barriers to a mean of 0.01 eV (under 1%). The barriers' changes on switching also miss our mark. Eight are a mean of 0.7 eV (130%) from measured ones, which is worse than guessing no change. SrRuO₃'s screening length on BaTiO₃ is 2.1 and 3.4 times two measured ones. An electrode twice as thick moved two stacks' changes by 0.05 eV (14 and 10%). The four built-in voltages that we checked against measurements were a mean of 1.3 V (about 190%) off, and two had the wrong sign. These energies have no measured values to be checked against. Faces of nearly the same energy can have very different barriers, and the search can miss a lower one. Between HfO₂, Hf₀.₅Zr₀.₅O₂ and ZrO₂ on one electrode, beyond the usual shift between those films, 30% of the barriers differed by over 0.25 eV (14% of their mean), and the worst by 2.5 eV, which can reverse the change on switching. So such a difference may come from the face that was found, and not from the film or electrode.", "numerical_checks": {"polarised_upwards": "The relaxation took 5 DFT points, and left a largest force of 0.023 eV/Å. With the faces' tails fitted, r²SCAN+rVV10's voltage across the film, as the top's barrier less the bottom's, is -0.30 V, where a plain line gives -0.25. A single point with spin ended with no moment over 0.05 µB. A finer k-mesh moves PBEsol's barriers by up to 0.036 eV (0.9% of its gap), and the voltage across the film from -0.257 to -0.276 V (by 7%).", "polarised_downwards": "The relaxation took 6 DFT points, and left a largest force of 0.024 eV/Å. With the faces' tails fitted, r²SCAN+rVV10's voltage across the film, as the top's barrier less the bottom's, is -0.08 V, where a plain line gives 0.01. A single point with spin ended with no moment over 0.05 µB. A finer k-mesh moves PBEsol's barriers by up to 0.047 eV (1.2% of its gap), and the voltage across the film from -0.064 to -0.044 V (by 32%)."}, "doubts": ["The electrode is strained by up to 5.1%."], "the_film's_bulk": {"lattice": "stress-free", "atoms_in_its_cell": 12, "that_cell's_r²SCAN+rVV10_edges_A": [5.245, 5.035, 5.057], "angles_deg": [90.0, 90.0, 90.0], "gaps_eV": {"r²SCAN+rVV10": 4.59, "PBEsol": 4.03, "LDA": 3.97, "RPBE": 4.14, "TASK": 5.33, "HSE06": 5.75}, "the_polar_phase's_r²SCAN+rVV10_polarisation_across_the_film_uC_per_cm2": 54.7, "its_PBEsol_optical_permittivity": 5.22}, "the_electrodes": {"crystal": "fluorite-type CoSi₂", "face": "Si-ended CoSi₂(001)", "r²SCAN+rVV10_bulk_a_b_c_A": [5.307, 5.307, 5.307], "principal_strains_to_fit_the_film_percent": [-1.2, -5.1], "atomic_planes": 7, "atoms_in_its_first_plane": {"Si": 4}}, "on_switching": {"about": "Each polarity has its own lowest interfaces, so these include any change in their bonding or registry, which a real electrode may not follow. The effective screening length is ε₀ times the barrier's change over the displacement field's, and is negative where that bonding outweighs the imperfect screening.", "the_bottom_electrode": {"electron_barrier_with_the_polarisation_pointing_away_less_towards_it_eV": {"r²SCAN+rVV10": -0.03, "PBEsol": -0.03, "LDA": -0.04, "RPBE": -0.03, "TASK": -0.08, "the_methods_agree_in_sign": "too close to tell", "PBEsol_on_a_finer_k-mesh": -0.08}, "r²SCAN+rVV10_effective_screening_length_A": -0.002}, "the_top_electrode": {"electron_barrier_with_the_polarisation_pointing_away_less_towards_it_eV": {"r²SCAN+rVV10": 0.25, "PBEsol": 0.23, "LDA": 0.25, "RPBE": 0.23, "TASK": 0.25, "the_methods_agree_in_sign": "yes", "PBEsol_on_a_finer_k-mesh": 0.31}, "r²SCAN+rVV10_effective_screening_length_A": 0.02}, "built-in_voltage_as_the_top's_electron_barrier_less_the_bottom's_interpolated_to_no_displacement_field_V": {"r²SCAN+rVV10": -0.2, "PBEsol": -0.16, "LDA": -0.17, "RPBE": -0.18, "TASK": -0.23, "the_methods_agree_in_sign": "yes"}, "mean_of_the_two_electron_barriers_upwards_less_downwards_eV": {"r²SCAN+rVV10": -0.14, "PBEsol": -0.13, "LDA": -0.15, "RPBE": -0.13, "TASK": -0.17, "the_methods_agree_in_sign": "yes"}, "energy_polarised_upwards_less_downwards_J_per_m2": {"r²SCAN+rVV10": -0.11, "PBEsol": -0.11, "LDA": -0.08, "RPBE": -0.2, "the_methods_agree_in_sign": "yes", "PBEsol_on_a_finer_k-mesh": -0.11}, "r²SCAN+rVV10_voltage_on_the_top_electrode_that_would_make_both_equally_stable_to_first_order_V": 0.1}, "what_the_change_does": {"about": "These are against the same capacitor with no change. The changed face was searched afresh, so they include any change in its reconstruction or registry, which can outweigh a small change's own effect. The O comes from O₂ at 0 K, with no zero-point energy or correction of the molecule's binding.", "without_the_change": "It stays polar, with 101% of the bulk's polarisation across its middle.", "polarised_upwards": {"outcome": "It stays polar, with 95% of the bulk's polarisation across its middle.", "shift_of_the_top's_electron_barrier_eV": {"r²SCAN+rVV10": -0.35, "PBEsol": -0.32, "LDA": -0.32, "RPBE": -0.33, "TASK": -0.41, "the_methods_agree_in_sign": "yes"}, "energy_of_the_change_eV_for_each_atom_added": {"r²SCAN+rVV10": -4.56, "PBEsol": -4.26, "LDA": -4.71, "RPBE": -3.75, "the_methods_agree_in_sign": "yes", "PBEsol_on_a_finer_k-mesh": -4.26}}, "polarised_downwards": {"outcome": "It stays polar, with 102% of the bulk's polarisation across its middle.", "shift_of_the_top's_electron_barrier_eV": {"r²SCAN+rVV10": -0.14, "PBEsol": -0.11, "LDA": -0.08, "RPBE": -0.12, "TASK": -0.16, "the_methods_agree_in_sign": "yes"}, "energy_of_the_change_eV_for_each_atom_added": {"r²SCAN+rVV10": -4.47, "PBEsol": -4.16, "LDA": -4.64, "RPBE": -3.58, "the_methods_agree_in_sign": "yes", "PBEsol_on_a_finer_k-mesh": -4.17}}}, "polarised_upwards": {"outcome": "It stays polar, with 95% of the bulk's polarisation across its middle.", "between_the_outermost_cation_planes_A": 17.74, "barriers_at_the_bottom_and_top_eV": {"HSE06's edges on r²SCAN+rVV10's line-up": {"for_electrons": [1.89, 1.59], "for_holes": [3.86, 4.16]}, "r²SCAN+rVV10": {"for_electrons": [1.46, 1.16], "for_holes": [3.13, 3.43]}, "PBEsol": {"for_electrons": [1.22, 0.96], "for_holes": [2.8, 3.06]}, "LDA": {"for_electrons": [1.15, 0.89], "for_holes": [2.82, 3.08]}, "RPBE": {"for_electrons": [1.3, 1.02], "for_holes": [2.83, 3.12]}, "TASK": {"for_electrons": [1.78, 1.47], "for_holes": [3.54, 3.85]}, "PBEsol_on_a_finer_k-mesh": {"for_electrons": [1.2, 0.93], "for_holes": [2.82, 3.09]}}, "upward_field_in_the_film_MV_per_cm": {"r²SCAN+rVV10": -1.7, "PBEsol": -1.5, "LDA": -1.5, "RPBE": -1.6, "TASK": -1.8}, "r²SCAN+rVV10_in_the_middle": {"upward_polarisation_of_its_structure_at_no_field_uC_per_cm2": 52.0, "upward_displacement_field_uC_per_cm2": 51.3, "strain_across_the_film_percent": 0.1}, "r²SCAN+rVV10_cation_planes_from_the_bottom": {"height_A": [0.0, 2.52, 5.05, 7.58, 10.12, 12.65, 15.19, 17.74], "cations'_offset_above_their_layer's_anions_A": [null, 0.27, 0.28, 0.28, 0.28, 0.27, 0.27, 0.27], "that_offset_in_the_bulk_A": [0.29, 0.29, 0.29, 0.29, 0.29, 0.29, 0.29, 0.29], "states_at_the_Fermi_level_per_eV_and_cation": [0.059, 0.0064, 0.00025, 2.1e-05, 8.7e-06, 9e-05, 0.0015, 0.012], "cations'_mean_Bader_charge_e": [2.58, 2.67, 2.67, 2.67, 2.67, 2.67, 2.67, 2.67]}, "r²SCAN+rVV10_interfaces": {"bottom": {"outermost_cations_to_the_electrode's_first_plane_A": 2.84, "that_plane's_buckling_A": 0.09, "outermost_non-metals'_heights_beyond_those_cations_A": {"O": [1.21, 1.21]}, "contacts_from_the_film_to_the_electrode": [{"pair": "O–Si", "per_nm2": 7.6, "shortest_and_mean_A": [1.68, 1.68]}, {"pair": "Zr–Si", "per_nm2": 11.4, "shortest_and_mean_A": [3.14, 3.31]}, {"pair": "Hf–Si", "per_nm2": 11.4, "shortest_and_mean_A": [3.22, 3.32]}], "Bader_charge_of_the_electrode's_nearer_half_e_per_nm2": 4.25, "outermost_non-metals'_mean_Bader_charges_e": {"O": -1.5}, "search": "Of 192 structures relaxed on PET-MAD, no other was distinct and low enough to try in DFT."}, "top": {"outermost_cations_to_the_electrode's_first_plane_A": 2.71, "that_plane's_buckling_A": 0.1, "outermost_non-metals'_heights_beyond_those_cations_A": {"O": [0.93, 0.94, 1.07, 1.07]}, "contacts_from_the_film_to_the_electrode": [{"pair": "O–Si", "per_nm2": 15.1, "shortest_and_mean_A": [1.7, 1.72]}, {"pair": "Hf–Si", "per_nm2": 15.1, "shortest_and_mean_A": [3.3, 3.32]}, {"pair": "Zr–Si", "per_nm2": 15.1, "shortest_and_mean_A": [3.3, 3.31]}], "Bader_charge_of_the_electrode's_nearer_half_e_per_nm2": 9.72, "outermost_non-metals'_mean_Bader_charges_e": {"O": -1.46}, "search": "Of 192 structures relaxed on PET-MAD, no other was distinct and low enough to try in DFT."}}, "r²SCAN+rVV10_structure": {"formula": "O34Zr8Hf8Si16Co6", "cell_A": [[0.002, 5.035, 0.0], [-5.245, 0.0, 0.0], [0.062, -0.05, 31.385]], "atoms_x_y_z_A": "Si -3.80 3.86 -5.58; Si -1.17 3.86 -5.58; Si -1.17 1.34 -5.53; Si -3.79 1.35 -5.53; Co -5.11 2.63 -4.13; Co -2.49 0.04 -4.13; Si -1.29 3.74 -2.89; Si -3.92 3.98 -2.88; Si -3.64 1.46 -2.80; Si -1.01 1.21 -2.79; O -4.01 3.97 -1.21; O -1.39 3.72 -1.21; Zr -2.78 2.63 -0.02; Hf -0.15 4.94 0.02; O -1.88 0.93 0.69; O -4.51 1.61 0.70; O -3.86 3.99 1.26; O -1.21 3.59 1.27; Zr -2.44 4.98 2.52; Hf -5.06 2.62 2.52; O -3.31 1.64 3.22; O -0.68 0.93 3.24; O -4.02 3.99 3.79; O -1.38 3.60 3.79; Hf -0.16 4.95 5.05; Zr -2.78 2.62 5.06; O -1.92 0.90 5.75; O -4.54 1.61 5.78; O -3.85 3.98 6.32; O -1.20 3.59 6.32; Hf -5.07 2.62 7.58; Zr -2.45 4.97 7.59; O -3.31 1.64 8.28; O -0.68 0.93 8.31; O -4.02 3.99 8.85; O -1.38 3.60 8.85; Zr -2.78 2.61 10.12; Hf -0.16 4.95 10.12; O -1.91 0.90 10.82; O -4.54 1.61 10.84; O -3.85 3.98 11.38; O -1.20 3.59 11.38; Zr -2.45 4.97 12.65; Hf -5.07 2.62 12.65; O -3.32 1.63 13.36; O -0.69 0.94 13.39; O -4.03 3.98 13.91; O -1.39 3.61 13.91; Zr -2.79 2.63 15.19; Hf -0.17 4.94 15.19; O -1.89 0.93 15.93; O -4.51 1.58 15.97; O -3.91 4.01 16.44; O -1.26 3.56 16.44; Hf -5.03 2.63 17.73; Zr -2.42 4.98 17.74; O -1.35 1.55 18.66; O -3.99 1.04 18.68; O -3.49 3.53 18.81; O -0.85 4.08 18.81; Si -1.50 1.69 20.39; Si -4.12 0.90 20.40; Si -0.67 4.24 20.49; Si -3.30 3.38 20.49; Co -2.41 0.04 21.59; Co -5.04 2.55 21.59; Si -3.74 1.28 23.06; Si -1.11 1.30 23.07; Si -1.10 3.82 23.07; Si -3.72 3.81 23.08; Co -2.42 2.54 24.46; Co -5.04 0.05 24.46"}}, "polarised_downwards": {"outcome": "It stays polar, with 102% of the bulk's polarisation across its middle.", "between_the_outermost_cation_planes_A": 17.69, "barriers_at_the_bottom_and_top_eV": {"HSE06's edges on r²SCAN+rVV10's line-up": {"for_electrons": [1.92, 1.83], "for_holes": [3.83, 3.91]}, "r²SCAN+rVV10": {"for_electrons": [1.49, 1.41], "for_holes": [3.09, 3.17]}, "PBEsol": {"for_electrons": [1.26, 1.19], "for_holes": [2.76, 2.82]}, "LDA": {"for_electrons": [1.2, 1.14], "for_holes": [2.77, 2.83]}, "RPBE": {"for_electrons": [1.33, 1.26], "for_holes": [2.8, 2.87]}, "TASK": {"for_electrons": [1.86, 1.73], "for_holes": [3.45, 3.59]}, "PBEsol_on_a_finer_k-mesh": {"for_electrons": [1.28, 1.24], "for_holes": [2.73, 2.78]}}, "upward_field_in_the_film_MV_per_cm": {"r²SCAN+rVV10": -0.5, "PBEsol": -0.4, "LDA": -0.3, "RPBE": -0.4, "TASK": -0.8}, "r²SCAN+rVV10_in_the_middle": {"upward_polarisation_of_its_structure_at_no_field_uC_per_cm2": -55.7, "upward_displacement_field_uC_per_cm2": -55.9, "strain_across_the_film_percent": -0.1}, "r²SCAN+rVV10_cation_planes_from_the_bottom": {"height_A": [0.0, 2.56, 5.07, 7.6, 10.13, 12.65, 15.19, 17.69], "cations'_offset_above_their_layer's_anions_A": [null, -0.29, -0.3, -0.3, -0.29, -0.29, -0.28, -0.31], "that_offset_in_the_bulk_A": [-0.29, -0.29, -0.29, -0.29, -0.29, -0.29, -0.29, -0.29], "states_at_the_Fermi_level_per_eV_and_cation": [0.095, 0.0033, 0.00026, 2.1e-05, 1.3e-05, 9.3e-05, 0.001, 0.015], "cations'_mean_Bader_charge_e": [2.3, 2.66, 2.67, 2.67, 2.67, 2.67, 2.67, 2.67]}, "r²SCAN+rVV10_interfaces": {"bottom": {"outermost_cations_to_the_electrode's_first_plane_A": 2.31, "that_plane's_buckling_A": 0.07, "outermost_non-metals'_heights_beyond_those_cations_A": {"O": [0.61, 0.61]}, "contacts_from_the_film_to_the_electrode": [{"pair": "O–Si", "per_nm2": 7.6, "shortest_and_mean_A": [1.73, 1.73]}, {"pair": "Hf–Si", "per_nm2": 15.1, "shortest_and_mean_A": [2.82, 2.96]}, {"pair": "Zr–Si", "per_nm2": 15.1, "shortest_and_mean_A": [2.82, 2.93]}], "Bader_charge_of_the_electrode's_nearer_half_e_per_nm2": 1.55, "outermost_non-metals'_mean_Bader_charges_e": {"O": -1.49}, "search": "PET-MAD relaxed 192 structures, and DFT tried 3. In J/m² over the chosen one they had 0.00, 0.24, 0.01 in r²SCAN+rVV10, roughly, and 0.00, 0.15, 0.22 on PET-MAD."}, "top": {"outermost_cations_to_the_electrode's_first_plane_A": 2.99, "that_plane's_buckling_A": 0.03, "outermost_non-metals'_heights_beyond_those_cations_A": {"O": [1.32, 1.32, 1.82, 1.84]}, "contacts_from_the_film_to_the_electrode": [{"pair": "O–Si", "per_nm2": 22.7, "shortest_and_mean_A": [1.69, 1.74]}, {"pair": "Hf–Si", "per_nm2": 3.8, "shortest_and_mean_A": [3.43, 3.43]}], "Bader_charge_of_the_electrode's_nearer_half_e_per_nm2": 15.28, "outermost_non-metals'_mean_Bader_charges_e": {"O": -1.53}, "search": "PET-MAD relaxed 192 structures, and DFT tried 3. In J/m² over the chosen one they had 0.00, 0.61, 0.36 in r²SCAN+rVV10, roughly, and 0.00, 0.19, 0.28 on PET-MAD."}}, "r²SCAN+rVV10_structure": {"formula": "O34Zr8Hf8Si16Co6", "cell_A": [[0.002, 5.035, 0.0], [-5.245, 0.0, 0.0], [-2.091, 0.006, 31.208]], "atoms_x_y_z_A": "Co -0.26 2.51 -6.42; Co -2.88 5.03 -6.42; Si -1.57 3.77 -5.05; Si -4.19 3.77 -5.05; Si -4.19 1.25 -5.02; Si -1.57 1.25 -5.02; Co -0.25 5.01 -3.60; Co -2.88 2.54 -3.59; Si -4.19 3.80 -2.34; Si -1.60 3.80 -2.34; Si -1.54 1.26 -2.27; Si -4.20 1.27 -2.27; O -4.25 3.82 -0.61; O -1.61 3.69 -0.61; Zr -2.85 0.19 -0.02; Hf -0.24 2.31 0.02; O -4.01 1.47 1.23; O -1.36 1.03 1.24; O -0.68 3.39 1.91; O -3.30 4.17 1.95; Zr -2.46 2.45 2.56; Hf -5.07 0.06 2.56; O -1.24 1.03 3.80; O -3.89 1.46 3.80; O -4.59 4.13 4.41; O -1.96 3.37 4.44; Zr -2.80 0.08 5.07; Hf -0.18 2.40 5.08; O -4.03 1.45 6.33; O -1.38 1.04 6.34; O -0.68 3.40 6.92; O -3.31 4.15 6.94; Zr -2.46 2.42 7.59; Hf -5.08 0.08 7.60; O -1.23 1.04 8.87; O -3.87 1.45 8.87; O -4.57 4.12 9.43; O -1.94 3.38 9.46; Zr -2.80 0.07 10.12; Hf -0.18 2.41 10.13; O -1.39 1.05 11.40; O -4.03 1.45 11.40; O -0.69 3.42 11.96; O -3.32 4.14 11.98; Zr -2.46 2.42 12.65; Hf -5.08 0.09 12.66; O -1.21 1.05 13.94; O -3.86 1.44 13.94; O -4.56 4.11 14.47; O -1.93 3.39 14.49; Zr -2.79 0.05 15.19; Hf -0.17 2.44 15.19; O -1.37 1.04 16.47; O -4.01 1.48 16.47; O -0.75 3.47 16.98; O -3.38 4.10 17.00; Zr -2.45 2.39 17.69; Hf -5.07 0.13 17.70; O -1.06 1.24 19.01; O -3.69 1.26 19.01; O -4.95 4.02 19.51; O -2.33 3.52 19.53; Si -1.02 3.78 20.67; Si -3.65 3.77 20.67; Si -3.67 1.25 20.70; Si -1.04 1.25 20.70; Co -4.97 2.49 21.94; Co -2.35 0.03 21.94; Si -1.04 3.78 23.43; Si -3.66 3.78 23.44; Si -3.66 1.26 23.45; Si -1.04 1.26 23.46"}}, "notes_on_the_results": {"doubts": ["With the film polarised upwards, the top electrode's plane 1, counted from the film, rearranged, with atoms 0.6 Å (rms) from its crystal's sites."]}, "run_times": ["r²SCAN+rVV10 relaxation of the film's bulk crystal in VASP (12 atoms): 974 s on 32 vCPUs (AMD EPYC).", "r²SCAN+rVV10, PBEsol, LDA, RPBE, TASK band edges of the film's bulk crystal in VASP (12 atoms): 110 s on 32 vCPUs (AMD EPYC).", "HSE06 band edges of the film's bulk crystal in VASP (12 atoms): 2,856 s on 32 vCPUs (AMD EPYC).", "r²SCAN+rVV10 Berry phases and PBEsol optical permittivity of the film's bulk crystal in VASP (12 atoms): 1,084 s on 32 vCPUs (AMD EPYC).", "r²SCAN+rVV10 relaxation of an electrode's bulk crystal in VASP (12 atoms): 708 s on 16 vCPUs (AMD EPYC).", "r²SCAN+rVV10 relaxation and single points of a molecule in VASP (2 atoms): 313 s on 16 vCPUs (AMD EPYC).", "search for an interface's structure with the learned potential PET-MAD, 4 runs (46 to 48 atoms): 215 to 328 s each on 32 vCPUs (AMD EPYC).", "first relaxation of a capacitor with the learned potential PET-MAD, 9 runs (58 to 72 atoms): 14 to 23 s each on 8 vCPUs (AMD EPYC, Intel Xeon).", "r²SCAN+rVV10 relaxation of a capacitor in VASP, with steps from PET-MAD, 9 runs (58 to 72 atoms): 584 to 1,420 s each on 32 vCPUs (AMD EPYC, Intel Xeon).", "r²SCAN+rVV10 single point of a capacitor in VASP, with Bader charges by critic2, 3 runs (70 to 72 atoms): 414 to 522 s each on 32 vCPUs (AMD EPYC, Intel Xeon).", "PBEsol, LDA, RPBE single points of a capacitor in VASP, 3 runs (70 to 72 atoms): 373 to 490 s each on 32 vCPUs (AMD EPYC).", "PBEsol single point of a capacitor in VASP, 3 runs (70 to 72 atoms): 251 to 387 s each on 32 vCPUs (AMD EPYC).", "r²SCAN+rVV10 single point of a capacitor with spin in VASP, 3 runs (70 to 72 atoms): 907 to 1,090 s each on 32 vCPUs (AMD EPYC, Intel Xeon).", "TASK single point of a capacitor in VASP, 3 runs (70 to 72 atoms): 278 to 471 s each on 32 vCPUs (AMD EPYC, Intel Xeon).", "r²SCAN+rVV10 band edges and Berry phase of a crystal that repeats the film's middle in VASP, 3 runs (12 atoms): 76 to 87 s each on 32 vCPUs (AMD EPYC, Intel Xeon)."]}